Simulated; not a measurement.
{"conductor": "Ir (fcc)", "boundary": "Σ17 (223)[1-10] symmetric tilt boundary", "disorientation_deg": 61.9, "series": ["The resistance of grain boundaries in Ir (fcc): symmetric tilt about [1-10]", "The resistance of the Σ17 (223)[1-10] symmetric tilt boundary in cubic conductors"], "method": "Landauer transmission at zero bias between two semi-infinite perfect crystals, from plane-wave PAW DFT in our DFT code, in r²SCAN, PBEsol, LAK (the meta-GGA of Lebeda, Aschebrock and Kümmel) and PBEsol+SOC (with spin–orbit coupling), all on one structure. The junction's potential comes from a slab of 104 atoms, with about 15 Å or more of each crystal, k-points that span 38 Å or more, a Gaussian smearing of 0.1 eV and no search for lower electronic states. The program then solved that slab again with Fermi–Dirac occupations at 300 K, on k-points that it chose for an error of 1% in the resistance (135 inequivalent ones in r²SCAN, where the table of runs counts the first run's). Each crystal's potential comes from a bulk run of its own. The plane waves fade out smoothly around 570 eV in r²SCAN, 330 eV in PBEsol, 570 eV in LAK and 330 eV in PBEsol+SOC. The conductance per area, G, is averaged over the electrons' energies at 300 K, with the atoms at rest, and is summed over 366 inequivalent k-points in r²SCAN, which the program refined. With G₁ and G₂ the perfect crystals' ballistic conductances, the specific resistance is 1/G − (1/G₁ + 1/G₂)/2, a formula that takes the arriving electrons' directions to be randomised. 1 fΩ m² is 10⁻¹⁵ Ω m².", "structure_found_by": "The clean boundary is flat, ordered and at 0 K. 4,013 trials on interatomic potentials, ranked by the learned potential PET-MAD, proposed its forms. r²SCAN relaxed the best in a periodic bicrystal, whose boundaries are about 13 Å apart, and this is the lowest that ended soundly, or the simplest that ties with it. It was then set between two perfect crystals at r²SCAN's lattice, which were held at the offset of that bicrystal's grains, and r²SCAN relaxed the 19 Å between them again, in a slab with about 7 Å or more of each.", "tests": "On 15 ordered grain boundaries in 11 conductors, 25 Å of each crystal in the slab changed the resistance by at most 0.5%. Relaxing a region about 10 Å thicker around each of those boundaries changed its resistance by at most 2%. As a second code, SIESTA with TBtrans repeated 200 of our smaller ordered boundaries in PBEsol, on the same structures and by the same formula. Of those, 95 had a guest, and 183 were drawn at random. It gave no result on 2 more. Our DFT code's whole resistance differed from SIESTA's by a median 1.3%, and by at most 20%.", "lab_check": "This method missed its lab check. As a share of what measured polycrystals show for each boundary crossed, which is itself uncertain by up to twofold, the median resistance of clean coincidence boundaries was about 90% in Al, 20% in Cu and 20% in Ni. Against less certain measurements it was about 50% in Au and 80% in Mo. Aluminium's coherent twin resisted 9 times as much as in its one measurement, in each of two programs. Earlier studies by this method missed too, as real boundaries in bulk metals resisted more than the calculated ones.", "doubts": ["Some of these results are doubtful; see the notes after them."], "results": {"r²SCAN": {"specific_resistance_fOhm_m2": 0.535, "conductance_per_fOhm_m2": 0.9525, "perfect_crystal's_ballistic_conductance_per_fOhm_m2": 1.94, "percent_of_channels_reflected": 51.0, "program's_estimate_of_the_k_sum's_error_in_the_conductance_percent": 0.8}, "PBEsol": {"specific_resistance_fOhm_m2": 0.519, "conductance_per_fOhm_m2": 0.9724, "perfect_crystal's_ballistic_conductance_per_fOhm_m2": 1.96, "percent_of_channels_reflected": 50.5, "program's_estimate_of_the_k_sum's_error_in_the_conductance_percent": 0.7}, "LAK": {"specific_resistance_fOhm_m2": 0.563, "conductance_per_fOhm_m2": 0.9204, "perfect_crystal's_ballistic_conductance_per_fOhm_m2": 1.91, "percent_of_channels_reflected": 51.9, "program's_estimate_of_the_k_sum's_error_in_the_conductance_percent": 0.8}, "PBEsol+SOC": {"specific_resistance_fOhm_m2": 0.557, "conductance_per_fOhm_m2": 0.9124, "perfect_crystal's_ballistic_conductance_per_fOhm_m2": 1.86, "percent_of_channels_reflected": 50.8, "program's_estimate_of_the_k_sum's_error_in_the_conductance_percent": 0.8}}, "range_across_methods_as_percent_of_their_mean": 8.2, "resistivity_that_one_such_boundary_across_a_line_every_10_nm_would_add_uOhm_cm": {"r²SCAN": 5.35, "PBEsol": 5.19, "LAK": 5.63, "PBEsol+SOC": 5.57}, "copper_calculated_likewise": {"boundary": "Σ17 (223)[1-10] symmetric tilt boundary", "specific_resistance_fOhm_m2": {"r²SCAN": 0.138, "PBEsol": 0.138, "LAK": 0.142}, "this_boundary's_over_that": {"r²SCAN": 3.9, "PBEsol": 3.8, "LAK": 4.0}}, "the_boundary": {"about": "In r²SCAN, for the clean boundary in the periodic bicrystal. A bond joins atoms within 3.28 Å. An atom is disturbed if its neighbours lie, as a root mean square, over a tenth of the shortest bond from their places in either grain.", "lattice_constants_A": [3.845, 3.845, 3.845], "energy_J_m2": 1.417, "excess_volume_A3_per_A2": 0.2, "repeat's_area_A2": 30.5, "the_boundary's_plane_is": "a glide plane", "disturbed_atoms_per_nm2": 32.8, "net_bonds_missing_per_nm2": 13.1, "shortest_distances_A": {"bicrystal": {"Ir–Ir": 2.59}, "bulk": {"Ir–Ir": 2.72}}}, "its_electrons": {"method": "r²SCAN", "percent_reflected_at_0.15_eV_below_the_Fermi_level_at_it_and_0.15_eV_above": [51, 51, 50], "least_and_most_Bader_charge_e": {"between_the_crystals": {"Ir": [-0.04, 0.04]}, "in_the_lower_crystal": {"Ir": 0.0}}}, "structure": {"repeat_in_the_plane_A": [[2.7188, 0.0, 0.0], [0.0, 11.2099, 0.0]], "lower_crystal": {"fills_the_heights_below_A": 3.365, "vectors_A": [[-2.7188, 0.0, 0.0], [0.0, -11.2099, 0.0], [1.3594, -2.3079, 0.4663]], "atoms_A": [["Ir", 2.039, 2.802, 6.396]]}, "atoms_between_A": [["Ir", 2.039, 5.436, 3.605], ["Ir", 0.68, 3.129, 4.07], ["Ir", 2.039, 0.819, 4.522], ["Ir", 0.68, 9.726, 5.012], ["Ir", 2.039, 7.419, 5.445], ["Ir", 0.68, 5.095, 5.942], ["Ir", 2.039, 2.796, 6.407], ["Ir", 0.68, 0.488, 6.855], ["Ir", 2.039, 9.391, 7.36], ["Ir", 0.68, 7.098, 7.749], ["Ir", 2.039, 4.778, 8.274], ["Ir", 0.68, 2.461, 8.734], ["Ir", 2.039, 0.173, 9.17], ["Ir", 0.68, 9.056, 9.718], ["Ir", 2.039, 6.745, 10.032], ["Ir", 0.68, 4.47, 10.645], ["Ir", 2.039, 2.263, 11.094], ["Ir", 0.68, 11.024, 11.439], ["Ir", 0.68, 6.547, 12.255], ["Ir", 2.039, 8.847, 12.225], ["Ir", 0.68, 3.242, 13.358], ["Ir", 2.039, 0.942, 13.329], ["Ir", 2.039, 5.419, 14.145], ["Ir", 0.68, 7.868, 14.49], ["Ir", 2.039, 10.075, 14.938], ["Ir", 0.68, 1.14, 15.551], ["Ir", 2.039, 3.451, 15.866], ["Ir", 0.68, 5.778, 16.413], ["Ir", 2.039, 8.066, 16.849], ["Ir", 0.68, 10.383, 17.31], ["Ir", 2.039, 1.493, 17.834], ["Ir", 0.68, 3.786, 18.224], ["Ir", 2.039, 6.093, 18.729], ["Ir", 0.68, 8.401, 19.176], ["Ir", 2.039, 10.7, 19.642], ["Ir", 0.68, 1.814, 20.139], ["Ir", 2.039, 4.121, 20.571], ["Ir", 0.68, 6.424, 21.061], ["Ir", 2.039, 8.734, 21.513], ["Ir", 0.68, 11.041, 21.979]], "upper_crystal": {"fills_the_heights_above_A": 22.218, "vectors_A": [[2.7188, 0.0, 0.0], [0.0, 11.2099, 0.0], [-1.3594, 2.3079, 0.4663]], "atoms_A": [["Ir", 0.68, 8.407, 19.187]]}}, "notes_on_the_results": {"doubts": ["In the transmission's longer slab r²SCAN leaves a force of 0.12 eV/Å on a relaxed atom."]}, "run_times": ["r²SCAN relaxation between two leads, in our DFT code (70 atoms): 10 s on one H200.", "r²SCAN transmission in our DFT code (104 atoms): 236 s on one H200.", "PBEsol transmission in our DFT code (104 atoms): 142 s on one H200.", "LAK transmission in our DFT code (104 atoms): 249 s on one H200.", "PBEsol+SOC transmission in our DFT code (104 atoms): 2,681 s on one H200."]}